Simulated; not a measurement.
{"formula": "BaCu2GeSe4", "space_group": "P3_121", "property": "point defect", "of": {"defect": "Al on Ge's site"}, "method": {"name": "HSE06 supercell at one k-point, with the atoms held where r²SCAN+rVV10 left them after a search in PBEsol, and corrected for its size", "program": "VASP 6.6.1, with our DFT code for the band gap and the permittivities, and pydefect 0.10.1 for the correction"}, "notes": ["Charges from +1 to −1 were calculated, in a supercell of 72 atoms whose images lie 11.2 Å apart. There, at one mean-value k-point, away from Γ, VASP relaxed eight defect structures with PBEsol, and then, with r²SCAN+rVV10, the best at each charge that the defect held. A relaxation stops, often at its first step in the second functional, once it is predicted to gain under 4 meV more in the first or 8 meV in the second, and that gain is counted. One that runs out of steps may have up to 50 meV left. The size correction (after Kumagai and Oba) uses a static permittivity of 11.7 to 11.9 by axis.", "Only the nearest neighbours are listed, so longer bonds may be left out.", "The remaining notes are on the crystal's structure and ground state.", "r²SCAN+rVV10 puts Cu's and Ag's filled d levels too high, so such a compound's gap is typically 0.6 to 1.1 eV too narrow, and can close."], "caution": "Some of these results are doubtful; see the notes after them.", "values": {"host_band_gap_eV": 1.67, "stable_charges": [0, -1], "transition_levels": [{"charges": "0/-1", "above_valence_band_eV": null, "below_conduction_band_eV": null}]}, "structure": {"cell": {"a": 6.493, "c": 16.159}, "sites": [["Ba", "3a", 0.4508, 0, "1/3"], ["Cu", "6c", 0.0752, 0.4289, 0.4217], ["Ge", "3b", 0.2866, 0, "5/6"], ["Se", "6c", 0.0372, 0.5317, 0.0517], ["Se", "6c", 0.1054, 0.7706, 0.4965]], "relaxed_in": "r²SCAN+rVV10", "starting_structure": "a calculated one from the Materials Project"}, "ground_state": {"method": "r²SCAN+rVV10", "program": "our DFT code", "energy_above_hull_meV_per_atom": 10, "magnetic_order": "none"}, "notes_on_the_results": {"notes": ["VASP then ran HSE06 on three of the defect's structures and on the perfect cell, with the atoms held. Those are the states that were stable in r²SCAN or might become so, and the hybrid hasn't tested any other charge. The valence-band top is the perfect cell's highest level, moved by r²SCAN's step from its k-point to the true top, and the gap of 1.7 eV is HSE06's by our DFT code.", "A carrier is widely spread in the hybrid. In so small a cell its exchange with itself and the size correction then make its level too deep, so that isn't settled. In our tests such acceptors came out 0.15 to 0.35 eV deeper than measured.", "As the Fermi level rises through the gap, the defect's charge goes from 0 to −1. (0/−1) isn't settled, and came out 0.14 eV above the valence-band top and 1.53 eV below the conduction-band bottom. No positive state was found to be stable in the gap (though the crossing (+1/0) lies only 0.17 eV inside the valence band).", "Counting from the valence-band top, the study from r²SCAN+rVV10's energies, in the same gap, has (0/−1) shallow, about 0.056 eV from the valence-band top by a hydrogen-like model.", "At a charge of −1, it has 4 Se at 2.36 Å, where Ge had 4 Se at 2.38 Å. At a charge of 0, with one unpaired electron, it has 4 Se at 2.37 Å, where Ge had 4 Se at 2.38 Å.", "At a charge of 0 a carrier has a wide orbital, which in so small a cell gains up to 0.07 eV too much by exchange with itself, so it may be bound that much less."], "on_the_method": {"known_error": "Only two deep acceptors' levels were checked, which were 0.06 and 0.13 eV deeper than measured."}}, "run_times": {"this_property": ["Our DFT code, r²SCAN single point, 2 runs (24 atoms): 37 s (36 k-points) and 69 s (72 k-points) on 4 vCPUs (AMD EPYC).", "Our DFT code, r²SCAN single point with band energies, 2 runs (24 atoms, 50 k-points): 24 s (bands at 7 k-points) and 50 s (bands at 51 k-points) on 16 vCPUs (AMD EPYC).", "Our DFT code, r²SCAN single point with band energies (24 atoms, 50 k-points, bands at 3 k-points): 61 s on 4 vCPUs (AMD EPYC).", "Our DFT code, HSE06 single point with band energies (24 atoms, 36 k-points, bands at 3 k-points): 4.2 min on 32 vCPUs (AMD EPYC).", "Our DFT code, r²SCAN single point with band energies (24 atoms, 50 k-points, bands at 4 k-points): 36 s on 4 vCPUs (AMD EPYC).", "Our DFT code, r²SCAN DFPT Γ-point phonons, permittivity and Born charges with their ground state (24 atoms, 50 k-points, 147-point k-mesh for the density and further k-points of its own for the field's response): 8.6 min on 16 vCPUs (AMD EPYC).", "pydefect, finite-size charge corrections, 11 runs: 2 to 3 s each on 4 vCPUs (AMD EPYC), summing to 28 s.", "Its runs, timed or not, include those on the perfect crystal, and the semilocal search for the defect's structures."]}}